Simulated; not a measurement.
{"formula": "LiHF2", "space_group": "R-3m", "property": "electronic permittivity and Born charges", "method": {"name": "HSE06 perturbation theory, with the ions held, on the structure from r²SCAN", "program": "dft", "known_error": "In our tests of HSE06 on 19 crystals without moments, the electronic permittivity was typically 2% from the measured one, and at worst 35% too low, but no tested crystal was molecular or hydrogen-bonded."}, "notes": ["The indices and the reflectance, at normal incidence, hold well below the gap and above the vibrations, and the polarisability is by Clausius and Mossotti's relation. A single permittivity is a mean over directions, and the single index and the reflectance follow from the mean electronic permittivity. The principal indices are listed lowest first, and the birefringence is their spread.", "Tensors have x along a and y in the plane of a and b, and a Born tensor is that of the atom at its site's listed position, with a row for each direction of the field.", "The structure's stability wasn't tested in HSE06.", "The remaining notes are on the crystal's structure and ground state.", "The gap of a halide in r²SCAN is typically 25 to 35% too narrow, by our tests."], "structure": {"cell": {"a": 2.959, "c": 13.106}, "sites": [["Li", "3a", 0, 0, 0], ["H", "3b", 0, 0, 0.5], ["F", "6c", 0, 0, 0.4134]], "relaxed_in": "r²SCAN", "starting_structure": "a calculated one from the Materials Project"}, "values": {"electronic_permittivity": 1.85, "refractive_index": 1.36, "principal_refractive_indices": [1.326, 1.326, 1.425], "birefringence": 0.099, "reflectance_below_the_gap": 0.023, "electronic_polarisability_Å3_per_formula_unit": 1.75, "electronic_permittivity_tensor": [[1.76, 0, 0], [0, 1.76, 0], [0, 0, 2.03]], "born_charges_e": [{"site": "Li", "mean": 1.08, "tensor": [[1.07, 0, 0], [0, 1.07, 0], [0, 0, 1.08]]}, {"site": "H", "mean": 0.95, "tensor": [[0.39, 0, 0], [0, 0.39, 0], [0, 0, 2.07]]}, {"site": "F", "mean": -1.02, "tensor": [[-0.73, 0, 0], [0, -0.73, 0], [0, 0, -1.58]]}]}, "measured": ["Measured: refractive index 1.319 (at 589 nm, middle principal value)."], "ground_state": {"method": "r²SCAN", "program": "dft", "energy_above_hull_meV_per_atom": 0, "magnetic_order": "none"}, "run_times": {"this_property": ["HSE06 single point (4 atoms, 108 k-points): 5 s on 16 vCPUs (Intel Xeon).", "HSE06 DFPT permittivity and Born charges with their ground state (4 atoms, 108 k-points, further k-points of its own for the field's response): 11 s on 16 vCPUs (Intel Xeon).", "Together these used 4.3 vCPU-minutes."]}}